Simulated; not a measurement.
{"material": "amorphous La₀.₇Nd₀.₃O₁.₅ on GaN", "family": "amorphous insulators on GaN and silicon carbide", "design": {"channel": "GaN", "host": "La", "guest": "Nd", "share": 0.3, "nitrogen": 0}, "what": "one cell of amorphous La₀.₇Nd₀.₃O₁.₅", "formula": "La25Nd11O54", "method": "Quenched from the melt with the learned potential PET-MAD, which also gave the vibrations, and relaxed with its cell in r²SCAN (our DFT code). The gap with vibrations is from one snapshot, so its difference from the gap at rest is noisy. A gap is at Γ. It passes over one filled level for every 20 anions, and up to as many empty ones that are spread over fewer than ten atoms. The optical permittivity is from r²SCAN in VASP.", "check_against_measurements": {"summary": "Barriers for holes were compared with 18 photoemission values from three groups, mostly of simple oxides on GaN. A change of insulator within one group's values was 0.63 eV off, against 1.03 eV for predicting no change, but among the metal oxides alone it was hardly better than predicting no change. Barriers for electrons failed the same check (1.6 eV off, no better than no change), and oxynitrides, the interface's own dipole and the other properties are unchecked.", "properties": {"barrier for holes": {"bar": "missed, with an error in a change of 0.63 eV, where 0.5 was allowed and predicting no change gives 1.03", "least_change_taken_as_resolved": "0.65 eV"}}, "failed": {"barrier for electrons": "an error in a change of 1.63 eV, against a bar of 0.50 and 1.60 for predicting no change"}}, "known_limit": "Against 12 measured cases on GaN and SiC, ten of this method's conduction edges were within about 0.8 eV, as often high as low. MgO's was about 3 eV too low, and that of an oxide of Al and Ti 1.5 eV too high. So a change in the barrier for electrons between insulators was no better than predicting none. Where our DFT code holds a lanthanide's 4f shell in the core, it uses pslibrary's PAW files with an added f projector. That projector was set by agreement with VASP, so a repeat in VASP isn't wholly independent.", "caveats": ["The learned potential treated Nd as La. DFT has Nd with its 4f shell in the core, so the edges leave out any 4f levels.", "By our own rule, a cell is partly crystallised if its cations' strongest Bragg peak is over half a perfect crystal's. Glassy ones have 0.15 to 0.4 of it, and some lie between.", "The hybrid's gaps of these glasses can miss those of real films by about 2 eV either way. Silica's is 9.9 eV against a measured 8.9 (Afanas'ev and Stesmans, 2000), and MgO's barriers on GaN are 2.3 eV for holes and 0.1 for electrons, against a measured 1.2 and 2.8 (Supardan and colleagues, 2019)."], "quench_ps": 13.8, "partly_crystallised": true, "density_g_cm3": 6.497, "optical_permittivity_zz": 4.358, "gap_ev": {"r2scan": 3.795, "hse06": 4.758, "dielectric_dependent_pbe0": 5.313, "dielectric_dependent_pbe0_with_vibrations": 5.1}, "cations": {"La": {"anions_around": 6.32, "median_bond_angstrom": 2.449}, "Nd": {"anions_around": 6.0, "median_bond_angstrom": 2.391}}, "largest_force_left_ev_angstrom": 0.025, "structure_from_learned_potential": {"lattice_angstrom": [[11.5, 0.0, 0.0], [0.0, 11.5, 0.0], [0.0, 0.0, 11.5]], "sites_fractional": [["La", 0.4923, 0.0907, 0.7447], ["Nd", 0.5001, 0.4768, 0.3032], ["Nd", 0.201, 0.3698, 0.2222], ["La", 0.483, 0.1292, 0.2963], ["O", 0.5058, 0.3026, 0.3991], ["La", 0.1689, 0.0129, 0.3252], ["Nd", 0.7303, 0.7479, 0.025], ["La", 0.0195, 0.1846, 0.9834], ["O", 0.9858, 0.3949, 0.191], ["La", 0.5226, 0.7956, 0.2527], ["O", 0.7318, 0.7094, 0.7345], ["O", 0.8117, 0.2173, 0.0045], ["La", 0.8375, 0.5755, 0.2538], ["Nd", 0.8574, 0.5523, 0.7771], ["O", 0.0342, 0.608, 0.644], ["O", 0.5758, 0.2106, 0.8881], ["O", 0.702, 0.4339, 0.8322], ["La", 0.6736, 0.0405, 0.5239], ["O", 0.1854, 0.5389, 0.8742], ["O", 0.6254, 0.9363, 0.6927], ["La", 0.1424, 0.7162, 0.7905], ["O", 0.4671, 0.0856, 0.5222], ["La", 0.0032, 0.8813, 0.0449], ["O", 0.8504, 0.3982, 0.6393], ["O", 0.8943, 0.2845, 0.4221], ["Nd", 0.7016, 0.3626, 0.4825], ["Nd", 0.8301, 0.8972, 0.7392], ["O", 0.9859, 0.9898, 0.4128], ["La", 0.0091, 0.7888, 0.5068], ["Nd", 0.6587, 0.7012, 0.5376], ["O", 0.1902, 0.557, 0.1328], ["La", 0.3828, 0.2576, 0.9864], ["O", 0.9711, 0.39, 0.8699], ["La", 0.1633, 0.3595, 0.771], ["O", 0.6337, 0.2437, 0.643], ["O", 0.3559, 0.9381, 0.7121], ["Nd", 0.3848, 0.8978, 0.5123], ["La", 0.6424, 0.4535, 0.0224], ["O", 0.8121, 0.8469, 0.5116], ["La", 0.9932, 0.1538, 0.5487], ["O", 0.4573, 0.7265, 0.6182], ["O", 0.1938, 0.0837, 0.5348], ["O", 0.0293, 0.6295, 0.3697], ["O", 0.2, 0.8224, 0.4449], ["O", 0.5859, 0.8691, 0.4326], ["O", 0.3729, 0.9541, 0.2981], ["O", 0.1777, 0.3025, 0.017], ["O", 0.4586, 0.1081, 0.0994], ["O", 0.2868, 0.4499, 0.39], ["O", 0.3146, 0.1981, 0.7885], ["La", 0.3521, 0.5871, 0.0005], ["La", 0.9926, 0.4661, 0.495], ["O", 0.1163, 0.3237, 0.5715], ["Nd", 0.3441, 0.5797, 0.5402], ["O", 0.4539, 0.4306, 0.9098], ["O", 0.7892, 0.5534, 0.4484], ["O", 0.8803, 0.7733, 0.1783], ["O", 0.0352, 0.1752, 0.7781], ["O", 0.1485, 0.0042, 0.9543], ["O", 0.9879, 0.7081, 0.9132], ["O", 0.3134, 0.766, 0.8956], ["La", 0.5055, 0.7904, 0.8029], ["O", 0.5075, 0.9538, 0.9197], ["O", 0.8301, 0.0867, 0.654], ["O", 0.4058, 0.4054, 0.1433], ["O", 0.6434, 0.6327, 0.2104], ["O", 0.0394, 0.8769, 0.6964], ["O", 0.6654, 0.9041, 0.1508], ["O", 0.7054, 0.1078, 0.3212], ["O", 0.8148, 0.5583, 0.0282], ["La", 0.5268, 0.4006, 0.7292], ["La", 0.1811, 0.0291, 0.7459], ["O", 0.7039, 0.3944, 0.2382], ["O", 0.3349, 0.417, 0.6532], ["O", 0.5529, 0.5083, 0.5423], ["La", 0.8006, 0.2552, 0.7857], ["La", 0.3118, 0.2579, 0.5071], ["La", 0.216, 0.6996, 0.2742], ["Nd", 0.0259, 0.5135, 0.0176], ["La", 0.6548, 0.0621, 0.0159], ["O", 0.3672, 0.7462, 0.1327], ["O", 0.4117, 0.6626, 0.3683], ["O", 0.5649, 0.6494, 0.9605], ["O", 0.81, 0.9271, 0.9376], ["La", 0.8443, 0.2468, 0.2241], ["O", 0.9509, 0.054, 0.16], ["O", 0.2682, 0.195, 0.311], ["Nd", 0.3293, 0.9221, 0.0427], ["La", 0.8235, 0.9345, 0.2932], ["O", 0.1575, 0.8689, 0.1728]]}, "structure_after_r2scan": {"lattice_angstrom": [[10.895, 0.063, -0.011], [0.063, 11.411, 0.027], [-0.011, 0.027, 12.177]], "sites_fractional": [["La", 0.508, 0.1114, 0.7427], ["Nd", 0.5164, 0.4779, 0.2641], ["Nd", 0.1951, 0.3711, 0.2352], ["La", 0.4743, 0.1524, 0.2849], ["O", 0.4901, 0.3695, 0.4195], ["La", 0.1624, 0.0112, 0.298], ["Nd", 0.7147, 0.729, 0.0268], ["La", 0.0148, 0.1722, 0.991], ["O", 0.9817, 0.404, 0.2111], ["La", 0.5213, 0.8038, 0.2677], ["O", 0.7424, 0.7177, 0.7272], ["O", 0.8087, 0.2208, 0.0362], ["La", 0.8463, 0.5717, 0.2452], ["Nd", 0.8676, 0.5616, 0.7746], ["O", 0.0296, 0.6066, 0.6328], ["O", 0.5951, 0.2089, 0.896], ["O", 0.7118, 0.4421, 0.8334], ["La", 0.68, 0.0194, 0.506], ["O", 0.2181, 0.5198, 0.8714], ["O", 0.625, 0.9431, 0.6859], ["La", 0.1709, 0.6909, 0.7631], ["O", 0.4779, 0.1025, 0.5059], ["La", 0.0215, 0.8455, 0.0126], ["O", 0.8518, 0.4122, 0.6402], ["O", 0.872, 0.2831, 0.4365], ["Nd", 0.6842, 0.3807, 0.5087], ["Nd", 0.8294, 0.9025, 0.7396], ["O", 0.9774, 0.9988, 0.4002], ["La", 0.0246, 0.7997, 0.5117], ["Nd", 0.685, 0.6986, 0.5422], ["O", 0.2044, 0.5526, 0.1319], ["La", 0.3761, 0.2572, 0.9973], ["O", 0.971, 0.3895, 0.8678], ["La", 0.1592, 0.3497, 0.7631], ["O", 0.6112, 0.2842, 0.6646], ["O", 0.3681, 0.9608, 0.7037], ["Nd", 0.3626, 0.9217, 0.5161], ["La", 0.6904, 0.3941, 0.0171], ["O", 0.8215, 0.853, 0.5298], ["La", 0.993, 0.1426, 0.5449], ["O", 0.3394, 0.7228, 0.632], ["O", 0.2002, 0.0698, 0.5498], ["O", 0.01, 0.6569, 0.3705], ["O", 0.2006, 0.8394, 0.4132], ["O", 0.5646, 0.8424, 0.4602], ["O", 0.3842, 0.9717, 0.3039], ["O", 0.1617, 0.3011, 0.0419], ["O", 0.4561, 0.097, 0.0979], ["O", 0.2114, 0.4646, 0.4057], ["O", 0.315, 0.2048, 0.8062], ["La", 0.3668, 0.6066, 0.9991], ["La", 0.0012, 0.4694, 0.4899], ["O", 0.1065, 0.3102, 0.5779], ["Nd", 0.3672, 0.5612, 0.519], ["O", 0.4791, 0.4285, 0.964], ["O", 0.7655, 0.5537, 0.4306], ["O", 0.8978, 0.7617, 0.149], ["O", 0.026, 0.1665, 0.7849], ["O", 0.1552, 0.0115, 0.9615], ["O", 0.0039, 0.6743, 0.8989], ["O", 0.2935, 0.7837, 0.8974], ["La", 0.4959, 0.8035, 0.7782], ["O", 0.5098, 0.955, 0.9091], ["O", 0.8182, 0.0932, 0.6479], ["O", 0.4033, 0.3378, 0.1798], ["O", 0.64, 0.636, 0.1894], ["O", 0.0451, 0.8708, 0.705], ["O", 0.6649, 0.8889, 0.1424], ["O", 0.6954, 0.0871, 0.3081], ["O", 0.8289, 0.5476, 0.0386], ["La", 0.5144, 0.4366, 0.7628], ["La", 0.1831, 0.0231, 0.7636], ["O", 0.7008, 0.3823, 0.2267], ["O", 0.3323, 0.4141, 0.6475], ["O", 0.5644, 0.5409, 0.599], ["La", 0.8095, 0.2655, 0.7677], ["La", 0.3098, 0.2588, 0.5106], ["La", 0.2059, 0.6944, 0.2703], ["Nd", 0.0425, 0.4993, 0.0098], ["La", 0.659, 0.0504, 0.0138], ["O", 0.3855, 0.7561, 0.1306], ["O", 0.4135, 0.6379, 0.3455], ["O", 0.5513, 0.6714, 0.9174], ["O", 0.8219, 0.9138, 0.9337], ["La", 0.8471, 0.2387, 0.2511], ["O", 0.9613, 0.056, 0.1629], ["O", 0.2485, 0.1985, 0.3281], ["Nd", 0.3411, 0.9242, 0.0358], ["La", 0.8456, 0.9252, 0.2572], ["O", 0.1595, 0.8643, 0.161]]}, "run_times": ["r²SCAN and HSE06 on the channel's crystal in our DFT code (4 atoms): 11 s on 16 vCPUs (Intel Xeon).", "melt, quench and vibrations of the glass with PET-MAD, 6 runs (90 atoms): 1,825 to 2,388 s each on 4 vCPUs (AMD EPYC).", "r²SCAN relaxation of the glass in our DFT code, 6 runs (90 atoms): 134 to 750 s each on 16 vCPUs (AMD EPYC, Intel Xeon).", "levels of the glass in our DFT code, once with HSE06 and twice with dielectric-dependent PBE0, 6 runs (90 atoms): 271 to 945 s each on 16 vCPUs (AMD EPYC, Intel Xeon).", "melt and quench of the insulator on the channel with PET-MAD, 10 runs (277 atoms): 642 to 1,619 s each on 16 vCPUs (AMD EPYC, Intel Xeon).", "r²SCAN relaxation of the stack in our DFT code, 10 runs (367 atoms): 514 to 1,457 s each on 16 vCPUs (Intel Xeon)."]}